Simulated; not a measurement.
{"formula": "V12RuGe3", "space_group": "Pmmm", "property": "Mössbauer parameters", "of": {"nucleus": "99Ru"}, "method": {"name": "r²SCAN", "program": "dft", "known_error": "In our tests its isomer shifts missed 11 measured ones by 0.06 mm/s on average, of a range of 1.9."}, "notes": ["The parameters are for atoms at rest. Velocities are for the γ ray of 89.4 keV. The coupling is eQVzz, for the excited level's tabulated quadrupole moment Q of +231 mb (Stone, IAEA, INDC(NDS)-0833, 2021).", "The isomer shift is against Ru metal, from the density at the nucleus by a straight line that is fitted to the measured shifts of 11 sites. Four of those are complex ions, which we calculated in salts of our own choice. We haven't compared this nucleus's calculated couplings with measured ones."], "structure": {"cell": {"a": 4.738, "b": 4.734, "c": 9.468}, "sites": [["V", "2m", 0, 0.2522, 0], ["V", "2n", 0, 0.2473, 0.5], ["V", "2s", 0.5, 0, 0.1189], ["V", "2s", 0.5, 0, 0.3704], ["V", "4x", 0.253, 0.5, 0.2486], ["Ru", "1f", 0.5, 0.5, 0], ["Ge", "1h", 0.5, 0.5, 0.5], ["Ge", "2q", 0, 0, 0.2513]], "relaxed_in": "r²SCAN", "starting_structure": "a calculated one from the Alexandria database"}, "values": {"sites": {"Ru": {"isomer_shift_mm_per_s": 0.42, "quadrupole_coupling_mm_per_s": 0.16, "Vzz_1e21_V_per_m2": 2.03, "asymmetry": 0.78, "Vzz_axis": "along c"}}}, "ground_state": {"method": "r²SCAN", "program": "dft", "energy_above_hull_meV_per_atom": 10, "magnetic_order": "none"}, "notes_on_the_results": {"notes": ["By Löwdin's projections, Ru's d orbitals hold 7.32 electrons, and dxy + dx²−y² − (dxz + dyz)/2 − dz² is −0.01, with z along the axis of Vzz. These counts move charge from anions to cations, so they compare only between sites with like neighbours, and to about 0.03 electron. A positive imbalance makes Vzz more positive, but uneven p orbitals, which aren't counted, often outweigh it."]}, "run_times": {"this_property": ["r²SCAN single point with electric field gradients, 2 runs (16 atoms): 17 s (448 k-points) and 30 s (900 k-points) on 16 vCPUs (AMD EPYC).", "r²SCAN single point (16 atoms, 448 k-points): 26 s on 16 vCPUs (AMD EPYC).", "Together these used 19 vCPU-minutes."]}}